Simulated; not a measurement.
{"material": "Ag(111) on MoN(10−11) (δ-MoN structure)", "family": "metal films on conducting carbides and nitrides", "design": {"metal": "Ag(111)", "substrate": "MoN(10-11)"}, "interface": "Ag(111) on MoN(10−11) (δ-MoN structure)", "metal_structure": "fcc", "model": "A clean film on a clean face, at 0 K. It is strained to a common cell with at least six of its atoms to a layer, and never to a smaller one or a multiple of that, even where the two lattices match, so it usually meets the face at many different sites. The work of adhesion is the work to part them, or twice the metal's surface energy if that is less. The contact angle follows from it by the Young–Dupré equation.", "method": "r²SCAN+rVV10 with PAW at 450 eV, in the DFT code. The learned potential PET-MAD searched for the face's reconstruction and the film's placing, and DFT relaxed the lowest that it found, with the ceramic's lower half held and the film's outer layers rigid. There is no dipole correction. Each material's crystal and surface energy, and an insulator's band edges, were calculated once beforehand, and aren't among this design's timed runs.", "check_against_measurements": {"summary": "The work of adhesion was compared with published wetting, mostly read at second hand (Samsonov 1980, Xiao 1996, Nicholas 1998, Frage 2002, and others). Nearly all is of liquid drops, whose works were divided by 0.78, the median ratio of the liquids' measured tensions to the calculated surface energies. Only six pairs on these crystals were scored, too few for a verdict. Changes between Ag, Cu, Co and Ni on TiN were 0.89 J/m² off, against 1.68 for predicting none. The one change of substrate was 2.7 J/m² off, against a single doubtful angle for Co on ZrN, so the least change is supported only for a change of metal. On TiN and TiC, Ag, Cu, Co and Sn came out 0.5 to 1.2 J/m² too high. Pairs that reacted in the laboratory or were disputed were left out, though some are allowed here, such as Co on TiC. The angle was not scored, and the height is unchecked. Those six are all on the rock salt structure. Two that were found later, Cu on Mo₂C and Ag on Ti₂SnC, were missed by 0.1 and 0.2 J/m². The second was calculated to wet fully, so its value is just twice silver's surface energy. The other structures are unchecked, as are films of Sb, Bi and compounds.", "properties": {"work of adhesion": {"bar": "missed, with an error in a change of 1.30 J/m² where at most 0.45 was allowed, on 4 independent changes where 8 were needed", "least_change_taken_as_resolved": "1.5 J/m²"}}}, "work_of_adhesion_J_per_m2": 2.15, "work_to_part_J_per_m2": 2.15, "work_to_part_before_sides_relax_J_per_m2": 2.29, "work_to_part_by_PET_MAD_J_per_m2": 1.6, "contact_angle_degrees": 43, "metal_surface_energy_J_per_m2": 1.24, "ceramic_surface_energy_mean_of_both_faces_J_per_m2": 2.66, "first_layer_above_highest_ceramic_atom_angstrom": 2.16, "first_layer_to_nearest_ceramic_atom": {"Ag–N": {"least_angstrom": 2.29, "mean_angstrom": 2.78}, "Ag–Mo": {"least_angstrom": 2.77, "mean_angstrom": 2.94}}, "in_the_top_angstrom_of_a_cell_of_the_bare_face": "4 N and 4 Mo", "area_angstrom2": 85.9, "film_principal_strains": [0.0019, -0.007], "angle_as_laid_between_film_shortest_in_plane_bond_and_face_shortest_repeat_degrees": 0.0, "k_mesh": [5, 2, 1], "crystals": ["MoN is indexed in P63mc, with a = 5.723 Å, c = 5.630 Å, as DFT relaxed it. It started from the Crystallography Open Database's entry 1532798, which PET-MAD relaxed first."], "structure_relaxed_by_PET_MAD": {"cell_angstrom": [[-2.04, 5.347, 0.0], [-14.016, -5.347, 0.0], [0.0, 0.0, 30.287]], "elements": ["N", "N", "N", "N", "Mo", "Mo", "Mo", "Mo", "Mo", "Mo", "Mo", "Mo", "N", "N", "N", "N", "N", "N", "N", "N", "Mo", "Mo", "Mo", "Mo", "Mo", "Mo", "Mo", "Mo", "N", "N", "N", "N", "N", "N", "N", "N", "Mo", "Mo", "Mo", "Mo", "Mo", "Mo", "Mo", "Mo", "N", "N", "N", "N", "N", "N", "N", "N", "Mo", "Mo", "Mo", "Mo", "Mo", "Mo", "Mo", "Mo", "N", "N", "N", "N", "N", "N", "N", "N", "Mo", "Mo", "Mo", "Mo", "Mo", "Mo", "Mo", "Mo", "N", "N", "N", "N", "N", "N", "N", "N", "Mo", "Mo", "Mo", "Mo", "Mo", "Mo", "Mo", "Mo", "N", "N", "N", "N", "Ag", "Ag", "Ag", "Ag", "Ag", "Ag", "Ag", "Ag", "Ag", "Ag", "Ag", "Ag", "Ag", "Ag", "Ag", "Ag", "Ag", "Ag", "Ag", "Ag", "Ag", "Ag", "Ag", "Ag", "Ag", "Ag", "Ag", "Ag", "Ag", "Ag", "Ag", "Ag", "Ag", "Ag", "Ag", "Ag", "Ag", "Ag", "Ag", "Ag", "Ag", "Ag", "Ag", "Ag", "Ag", "Ag", "Ag", "Ag"], "positions_angstrom": [[-5.031, 4.206, 5.5], [-11.019, -1.142, 5.5], [-4.025, 1.526, 5.52], [-12.053, 1.526, 5.52], [-1.941, 2.321, 5.948], [-9.969, 2.321, 5.948], [-4.831, -0.323, 5.96], [-12.859, -0.323, 5.96], [-5.856, 2.369, 5.959], [-11.844, -2.978, 5.959], [-2.977, 4.99, 5.964], [-8.965, -0.358, 5.964], [-6.966, 0.403, 6.04], [-14.994, 0.403, 6.04], [-5.957, -2.271, 6.036], [-13.986, -2.271, 6.036], [-1.997, 0.79, 7.403], [-10.025, 0.79, 7.403], [-3.0, 3.429, 7.4], [-8.989, -1.918, 7.4], [-5.073, 4.184, 7.582], [-11.061, -1.164, 7.582], [-7.022, -1.127, 7.509], [-15.05, -1.127, 7.509], [-8.029, 1.51, 7.502], [-14.017, -3.837, 7.502], [-4.049, 1.525, 7.6], [-10.037, -3.823, 7.6], [-6.006, 2.297, 8.037], [-11.995, -3.05, 8.037], [-4.983, -0.368, 8.037], [-13.012, -0.368, 8.037], [-8.805, 2.761, 9.15], [-14.794, -2.587, 9.15], [-7.881, 0.061, 9.165], [-13.87, -5.287, 9.165], [-5.819, 0.828, 9.644], [-13.848, 0.828, 9.644], [-2.784, 3.406, 9.602], [-8.772, -1.941, 9.602], [-1.848, 0.952, 9.602], [-9.876, 0.952, 9.602], [-4.758, -1.815, 9.653], [-12.786, -1.815, 9.653], [-2.736, -1.044, 9.768], [-10.764, -1.044, 9.768], [-3.882, 1.582, 9.885], [-9.87, -3.766, 9.885], [-5.912, -0.728, 11.135], [-13.937, -0.736, 11.134], [-6.907, 1.967, 11.126], [-12.893, -3.389, 11.126], [-8.964, 2.677, 11.314], [-14.946, -2.686, 11.314], [-4.928, 2.782, 11.304], [-10.916, -2.569, 11.303], [-3.873, -0.014, 11.301], [-11.901, -0.015, 11.301], [-7.986, 0.07, 11.292], [-13.968, -5.294, 11.292], [-1.913, 0.792, 11.791], [-9.949, 0.81, 11.791], [-2.899, 3.479, 11.782], [-8.893, -1.851, 11.781], [-4.698, 1.276, 12.896], [-10.681, -4.088, 12.898], [-5.754, 3.941, 12.949], [-11.736, -1.423, 12.946], [-3.714, 4.676, 13.48], [-9.714, -0.645, 13.477], [-6.689, 2.018, 13.334], [-12.667, -3.357, 13.334], [-5.711, -0.587, 13.329], [-13.725, -0.619, 13.328], [-2.696, 2.029, 13.475], [-8.696, -3.291, 13.477], [-8.748, 2.815, 13.531], [-14.716, -2.585, 13.531], [-7.755, 0.138, 13.539], [-13.722, -5.262, 13.538], [-3.797, 3.131, 14.886], [-9.795, -2.189, 14.886], [-2.745, 0.468, 14.89], [-10.783, 0.494, 14.891], [-4.857, 1.174, 15.037], [-12.882, 1.144, 15.038], [-0.743, 1.227, 15.049], [-8.791, 1.277, 15.049], [-1.769, 3.884, 15.051], [-7.778, -1.413, 15.05], [-5.933, 3.93, 15.043], [-11.901, -1.44, 15.041], [-5.771, -0.655, 15.41], [-13.788, -0.684, 15.409], [-6.732, 2.043, 15.41], [-12.708, -3.331, 15.41], [-8.548, 0.277, 17.68], [-9.569, 2.946, 17.682], [-11.374, 0.833, 17.586], [-13.378, -1.098, 17.702], [-12.387, 3.511, 17.57], [-14.393, 1.577, 17.691], [-16.264, -0.55, 17.681], [-17.991, -2.851, 17.574], [-17.281, 2.121, 17.681], [-19.016, -0.18, 17.587], [-6.758, 2.6, 17.697], [-7.781, 5.273, 17.697], [-7.097, 1.067, 20.059], [-8.117, 3.74, 20.06], [-9.928, 1.463, 20.065], [-11.748, -0.733, 19.995], [-10.948, 4.137, 20.06], [-12.769, 1.943, 19.99], [-14.649, -0.18, 20.06], [-16.496, -2.36, 20.061], [-15.668, 2.492, 20.057], [-17.517, 0.314, 20.064], [-19.316, -1.938, 19.993], [-20.337, 0.738, 19.994], [-5.572, 1.699, 22.434], [-6.592, 4.372, 22.434], [-8.418, 2.144, 22.434], [-10.244, -0.084, 22.434], [-9.438, 4.818, 22.434], [-11.264, 2.59, 22.434], [-13.09, 0.362, 22.434], [-14.916, -1.866, 22.434], [-14.11, 3.035, 22.434], [-15.936, 0.807, 22.434], [-17.762, -1.421, 22.434], [-18.782, 1.253, 22.434], [-8.687, 0.51, 24.787], [-9.707, 3.184, 24.787], [-11.533, 0.956, 24.787], [-13.359, -1.272, 24.787], [-12.553, 3.63, 24.787], [-14.379, 1.401, 24.787], [-16.205, -0.827, 24.787], [-18.031, -3.055, 24.787], [-17.225, 1.847, 24.787], [-19.051, -0.381, 24.787], [-6.861, 2.738, 24.787], [-7.881, 5.412, 24.787]]}, "structure_relaxed_by_DFT": {"cell_angstrom": [[-2.04, 5.347, 0.0], [-14.016, -5.347, 0.0], [0.0, 0.0, 30.287]], "elements": ["N", "N", "N", "N", "Mo", "Mo", "Mo", "Mo", "Mo", "Mo", "Mo", "Mo", "N", "N", "N", "N", "N", "N", "N", "N", "Mo", "Mo", "Mo", "Mo", "Mo", "Mo", "Mo", "Mo", "N", "N", "N", "N", "N", "N", "N", "N", "Mo", "Mo", "Mo", "Mo", "Mo", "Mo", "Mo", "Mo", "N", "N", "N", "N", "N", "N", "N", "N", "Mo", "Mo", "Mo", "Mo", "Mo", "Mo", "Mo", "Mo", "N", "N", "N", "N", "N", "N", "N", "N", "Mo", "Mo", "Mo", "Mo", "Mo", "Mo", "Mo", "Mo", "N", "N", "N", "N", "N", "N", "N", "N", "Mo", "Mo", "Mo", "Mo", "Mo", "Mo", "Mo", "Mo", "N", "N", "N", "N", "Ag", "Ag", "Ag", "Ag", "Ag", "Ag", "Ag", "Ag", "Ag", "Ag", "Ag", "Ag", "Ag", "Ag", "Ag", "Ag", "Ag", "Ag", "Ag", "Ag", "Ag", "Ag", "Ag", "Ag", "Ag", "Ag", "Ag", "Ag", "Ag", "Ag", "Ag", "Ag", "Ag", "Ag", "Ag", "Ag", "Ag", "Ag", "Ag", "Ag", "Ag", "Ag", "Ag", "Ag", "Ag", "Ag", "Ag", "Ag"], "positions_angstrom": [[-5.031, 4.206, 5.5], [-11.019, -1.142, 5.5], [-4.025, 1.526, 5.52], [-12.053, 1.526, 5.52], [-1.941, 2.321, 5.948], [-9.969, 2.321, 5.948], [-4.831, -0.323, 5.96], [-12.859, -0.323, 5.96], [-5.856, 2.369, 5.959], [-11.844, -2.978, 5.959], [-2.977, 4.99, 5.964], [-8.965, -0.358, 5.964], [-6.966, 0.403, 6.04], [-14.994, 0.403, 6.04], [-5.957, -2.271, 6.036], [-13.986, -2.271, 6.036], [-1.997, 0.79, 7.403], [-10.025, 0.79, 7.403], [-3.0, 3.429, 7.4], [-8.989, -1.918, 7.4], [-5.073, 4.184, 7.582], [-11.061, -1.164, 7.582], [-7.022, -1.127, 7.509], [-15.05, -1.127, 7.509], [-8.029, 1.51, 7.502], [-14.017, -3.837, 7.502], [-4.049, 1.525, 7.6], [-10.037, -3.823, 7.6], [-6.006, 2.297, 8.037], [-11.995, -3.05, 8.037], [-4.983, -0.368, 8.037], [-13.012, -0.368, 8.037], [-8.805, 2.761, 9.15], [-14.794, -2.587, 9.15], [-7.881, 0.061, 9.165], [-13.87, -5.287, 9.165], [-5.819, 0.828, 9.644], [-13.848, 0.828, 9.644], [-2.784, 3.406, 9.602], [-8.772, -1.941, 9.602], [-1.848, 0.952, 9.602], [-9.876, 0.952, 9.602], [-4.758, -1.815, 9.653], [-12.786, -1.815, 9.653], [-2.736, -1.044, 9.768], [-10.764, -1.044, 9.768], [-3.882, 1.582, 9.885], [-9.87, -3.766, 9.885], [-5.91, -0.735, 11.119], [-13.935, -0.741, 11.118], [-6.89, 1.975, 11.125], [-12.876, -3.379, 11.125], [-8.921, 2.65, 11.322], [-14.907, -2.706, 11.322], [-4.934, 2.79, 11.312], [-10.921, -2.56, 11.31], [-3.878, -0.02, 11.304], [-11.905, -0.023, 11.305], [-7.96, 0.09, 11.304], [-13.944, -5.268, 11.304], [-1.904, 0.794, 11.781], [-9.938, 0.811, 11.781], [-2.863, 3.48, 11.771], [-8.857, -1.851, 11.77], [-4.708, 1.27, 12.864], [-10.692, -4.089, 12.864], [-5.763, 3.93, 12.925], [-11.746, -1.432, 12.925], [-3.69, 4.688, 13.441], [-9.688, -0.633, 13.44], [-6.686, 1.994, 13.328], [-12.667, -3.378, 13.328], [-5.706, -0.578, 13.326], [-13.724, -0.601, 13.325], [-2.665, 2.026, 13.462], [-8.663, -3.296, 13.462], [-8.73, 2.805, 13.538], [-14.7, -2.589, 13.538], [-7.743, 0.137, 13.524], [-13.713, -5.256, 13.524], [-3.778, 3.138, 14.83], [-9.775, -2.187, 14.831], [-2.751, 0.454, 14.83], [-10.788, 0.477, 14.829], [-4.879, 1.194, 14.989], [-12.903, 1.182, 14.989], [-0.744, 1.22, 15.047], [-8.792, 1.273, 15.048], [-1.753, 3.877, 15.04], [-7.762, -1.419, 15.04], [-5.9, 3.881, 14.981], [-11.88, -1.486, 14.982], [-5.717, -0.647, 15.397], [-13.736, -0.663, 15.397], [-6.726, 2.024, 15.401], [-12.71, -3.341, 15.402], [-8.479, 0.208, 17.593], [-9.5, 2.883, 17.59], [-11.295, 0.784, 17.459], [-13.36, -1.053, 17.632], [-12.312, 3.459, 17.455], [-14.376, 1.62, 17.632], [-16.251, -0.467, 17.588], [-17.967, -2.771, 17.457], [-17.27, 2.208, 17.593], [-18.985, -0.096, 17.456], [-6.716, 2.571, 17.632], [-7.732, 5.249, 17.631], [-7.083, 1.057, 19.95], [-8.102, 3.732, 19.948], [-9.904, 1.445, 19.939], [-11.716, -0.748, 19.871], [-10.924, 4.118, 19.938], [-12.736, 1.927, 19.87], [-14.645, -0.167, 19.949], [-16.491, -2.335, 19.939], [-15.663, 2.507, 19.948], [-17.509, 0.339, 19.937], [-19.303, -1.906, 19.87], [-20.321, 0.767, 19.87], [-5.566, 1.701, 22.268], [-6.587, 4.374, 22.268], [-8.413, 2.146, 22.268], [-10.239, -0.082, 22.268], [-9.433, 4.82, 22.268], [-11.259, 2.592, 22.268], [-13.085, 0.364, 22.268], [-14.911, -1.864, 22.268], [-14.105, 3.037, 22.268], [-15.931, 0.809, 22.268], [-17.757, -1.419, 22.268], [-18.777, 1.255, 22.268], [-8.681, 0.512, 24.621], [-9.701, 3.186, 24.621], [-11.527, 0.958, 24.621], [-13.353, -1.27, 24.621], [-12.547, 3.632, 24.621], [-14.373, 1.403, 24.621], [-16.199, -0.825, 24.621], [-18.026, -3.053, 24.621], [-17.22, 1.849, 24.621], [-19.046, -0.379, 24.621], [-6.855, 2.74, 24.621], [-7.875, 5.414, 24.621]]}, "run_times": ["search of a film's placings with PET-MAD (144 atoms): 134 s on 16 vCPUs (AMD EPYC).", "r²SCAN+rVV10 relaxation of a slab, 5 runs (48 to 144 atoms): 99 to 593 s each on 16 vCPUs (AMD EPYC, Intel Xeon)."]}